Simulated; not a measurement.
{"film": "amorphous In–Ga oxide (In:Ga = 1:5)", "defect": "one F in place of an O", "series": "F atoms in place of O in amorphous In–Ga oxide (In:Ga = 1:5), from site to site", "method": "Plane-wave PAW DFT in our DFT code, at the one k-point (¼, ¼, ¼) and at the film's own fixed lattice. r²SCAN found the structures, with the middle of a smooth cutoff at 330 eV in the searches and then at 540 eV. HSE06, DD-PBE0 and HISS are single points at those structures, at 510 eV. DD-PBE0 has 1/ε∞ = 0.298 of exact exchange, by the film's calculated ε∞, and HISS is a double range-separated hybrid. An even number of electrons was relaxed without spin, and then tested for a lower magnetic state in r²SCAN, but not in the hybrids. \"HSE06, relaxed\" is no single point, but has each structure converged again in HSE06. At each charge DFT relaxed starting structures about the site. Where a first round of those gave a form of the wanted sort, with an even number of electrons, a learned potential proposed more. The lowest form of that sort was taken, which needn't be the lowest in the cell. Where hops were searched, it then settled, step by step, into any lower minimum that it reaches with its charge kept, either over less than 0.2 eV or, if that minimum is no hop away, by a way no higher than its lowest hop. The film wasn't annealed about it. At +1 it's the ion F⁻ at the chosen O's site, or within 2.5 Å of it. At −1, r²SCAN searched for a form that traps two further electrons on metals, of which one lies within 4.2 Å of that site or of the ion. Where there is none, or the level (+1/−1) lies over the conduction edge, it's a shallow donor as far as this search shows, and any such trap is at most metastable. Its starts had the ion at or beside its site, so that form and level are for an ion that has had no time to diffuse away. Parting into a neutral vacancy and a distant ion is often lower, and is estimated apart, where both were calculated. That adds the vacancy's formation energy to that of the added ion that is its cell's lowest in r²SCAN, with no interaction or barrier. Charge 0 wasn't searched, since all three traps of one electron that we tested gave it to the band in a larger cell. A formation energy has the Fermi level at the same method's conduction edge, counts F from ½F₂ and O from ½O₂ at rest, and has Kumagai and Oba's correction for a charge's images. A level (q/q′) is the Fermi level at which those charges' lowest forms tie. Unless they say otherwise, levels are counted from the same method's conduction edge in the perfect cell, with its atoms at rest, so a positive one is in the band. The valence edge is that cell's highest filled level, and a level under it means that the holes would rather be in the band. Two charges' forms may lie at different places, and what is calculated from both then includes the energy of that move. The edges are from a 2×2×2 mesh through Γ. Electrons that spread over more than a quarter of the atoms are the band's, and give no value. Atoms' charges and spins, lengths and harmonic wavenumbers are r²SCAN's, the last with all but the defect's own atoms held. A free energy adds the ideal gases, those atoms' modes and an O₂'s spin states, less the chosen O's three modes for each O of the film that those atoms include or replace, and no other change in the film's vibrations or edges. To see whether the glass itself had relaxed, each of r²SCAN's forms was undone and relaxed, which can miss a gain. A form one hop away wasn't, and may include one. It's the end of a hop that was recorded, and others may end lower. In, Ga and Zn count as bonded to O, F or N within 2.65, 2.35 and 2.5 Å, and to Cl within 0.35 more. Two anions are bonded within 2.1 Å, or 2.3 with Cl. A metal's count of O leaves out an added O₂. Its bond to O is broken or made if it passes that length by 0.15 Å on both sides. Coordinates are in Å from the middle of the defect's anions, or from the O that has most of a lone hole, as are a form's distances to the chosen site and to other forms. The film's change leaves out any atom that is added or taken out, with its bonds.", "film's_making": "The film is modelled by 8 cubic, periodic and stoichiometric cells of 180 atoms, with no surface and no hydrogen of their own. A learned potential cooled each from a melt, at 10 K/ps from 1,900 to 700 K, at no pressure. r²SCAN relaxed the cells to zero pressure, though a cube keeps a shear stress of about 1 GPa, and aged them: it put a vacancy (neutral, and +2) or a proton at each O, or a hydride beside each metal atom, relaxed, undid that and relaxed again, and kept any form that was over 0.04 eV lower with no O–O or metal–metal bond. A wider search can still find lower ones. A sputtered or ALD film isn't made so, and its structure may differ.", "known_errors": "At 30 sites of ten such defects in three compositions, r²SCAN's search was repeated with up to twice the starts and other random shakes. Of their 55 forms, 51 kept their energy within 0.05 eV. The other four differed by 0.3 to 0.5 eV (20 to 35% of r²SCAN's mean gap), two each way, so a search can miss a lower form. The two that fell were among the five traps beside F or Cl, so the level (+1/−1) may well be too high, there by 0.15 eV. In cells four times as large, relaxed again in r²SCAN at the lower cutoff and with no new search, 55 formation energies moved by 0.13 eV, and 39 levels by 0.12 (root mean squares; both about 9% of that gap). Those of charged added O, of two holes and of two trapped electrons moved by up to 0.5. At the same structures, 16 r²SCAN levels differed in VASP by 0.04 eV, and 47 formation energies by 0.08 (root mean squares; 3 and 6% of that gap). From each method's conduction edge, 27 two-electron levels of added O, and of N, F or Cl in an O's place, lay on average 0.60 eV higher in r²SCAN than in the RPA with G₀W₀'s edge, and 0.42 higher in HSE06 (20 and 14% of G₀W₀'s gap). DD-PBE0's and HISS's differed from the RPA's by 2 and 4% of it (root mean squares).", "lab_check": "No energy or level of this defect in an amorphous film was compared with a measurement, so those and their trends with composition are unchecked. In crystals, the enthalpies of making ZnF₂ and GaF₃ from their metals' oxides and F₂, with O₂ given off, were compared with measured ones, at 298 K and with r²SCAN's harmonic modes. HSE06's were 2.5% off (0.05 eV for each F; a root mean square), within our bar of 0.2 eV, r²SCAN's and DD-PBE0's 3%, and HISS's 6%. In crystalline In₂O₃ and ZnO, r²SCAN's search found no form that traps further electrons. That agrees with measured films of In₂O₃ and (Mg,Zn)O, in which F is a shallow donor, though most of their F gives no carrier. HSE06's gap of amorphous InGaZnO₄ is 21% under measured ones, and DD-PBE0's and HISS's are 8 to 9% over.", "cell": {"atoms": "In12 Ga60 O108", "side_Å": 12.98, "film's_density_g/cm³": 5.5}, "site": "cell 2, site 125 (Ga3), an O that was chosen at random, apart from its cell's others", "that_O_in_the_perfect_film": {"its_metals_(and_how_many_O_each_has)": "Ga at 1.80 Å (4 O), Ga at 1.85 Å (5 O), Ga at 1.95 Å (5 O)", "Bader_charge_e": -1.32, "electron's_potential_energy_over_the_mean_at_O_eV": 0.1, "atoms_within_3.5_Å_of_it_xyz": "O 0.00 0.00 0.00; Ga -1.18 -0.68 1.17; Ga 1.12 1.27 0.74; Ga 1.31 -0.87 -1.16; O 2.19 0.76 -0.88; O -0.09 -1.32 -2.40; O -2.79 -0.31 0.37; O 1.81 -2.26 0.00; O 2.20 0.35 1.95; O -0.40 2.09 2.08; O -0.74 -0.45 2.97; O -0.98 -2.48 1.57; O 1.33 3.05 0.45; Ga -1.60 -2.33 -2.05"}, "cell's_gap_eV": {"r²SCAN": 2.07, "HSE06": 3.18, "DD-PBE0": 4.38, "HISS": 4.22, "HSE06, relaxed": 3.21}, "calculated_static_permittivity_in_the_correction": 11.8, "charges": [{"charge": "+1", "starting_structures": "21", "it_is": "a fluoride ion", "its_anions": [{"atom": "F", "its_metals_(and_how_many_O_each_has)": "Ga at 1.89 Å (3 O), Ga at 1.93 Å (4 O), Ga at 2.32 Å (4 O)", "Bader_charge_e": -0.78}], "from_the_chosen_site_Å": 0.21, "film's_change": {"furthest_move": "Ga by 0.27 Å"}, "atoms_within_3.5_Å_xyz": "F 0.00 0.00 0.00; Ga -1.26 -0.75 1.19; Ga 1.28 1.28 0.68; Ga 1.57 -1.00 -1.39; O 2.17 0.70 -1.02; O -2.69 -0.26 0.22; O 0.03 -1.28 -2.43; O -0.22 2.02 1.91; O 1.84 -2.24 -0.08; O 2.32 0.29 1.81; O -0.56 -0.49 2.87; O -0.85 -2.51 1.44; O 1.47 3.03 0.28", "its_own_atoms'_wavenumbers_cm⁻¹": [493, 336, 194], "formation_energy_eV": {"r²SCAN": -0.21, "HSE06": 0.06, "DD-PBE0": 0.54, "HISS": 0.47, "HSE06, relaxed": 0.08}, "of_which_the_images'_correction_in_r²SCAN_eV": 0.13, "to_add_for_a_free_energy_eV": {"against": "1 bar of F₂ and 0.2 bar of O₂", "100 °C": -0.07, "250 °C": -0.09, "400 °C": -0.12}}, {"charge": "−1", "starting_structures": "54, of which 15 shared their charge with a band, or had no bond to hold it", "it_is": "a fluoride ion, with two electrons trapped near it", "its_anions": [{"atom": "F", "its_metals_(and_how_many_O_each_has)": "Ga at 1.91 Å (4 O), Ga at 1.92 Å (3 O), Ga at 2.33 Å (4 O)", "Bader_charge_e": -0.79}], "trapped_electrons": {"of_the_highest_filled_level": "In with 4 O has 26% (and gains 0.79 e), Ga with 3 O has 14% (and gains 0.33 e)", "closest_of_those_metals": "In–Ga at 2.56 Å, against 3.39 in the perfect film"}, "from_the_chosen_site_Å": 0.25, "film's_change": {"furthest_move": "O by 1.29 Å", "move_over_0.5_Å": "1 O and 1 In", "bonds_broken": "3 In–O and 1 Ga–O", "bonds_made": "1 In–O and 1 Ga–O"}, "atoms_within_3.5_Å_xyz": "F 0.00 0.00 0.00; Ga 1.28 1.21 0.73; Ga -1.43 -0.78 1.02; Ga 1.54 -1.05 -1.39; O 2.21 0.62 -0.97; O -2.31 -1.26 -0.65; O 0.02 -1.36 -2.44; O -0.13 1.98 2.00; O -0.55 -0.61 2.82; O 1.82 -2.30 -0.08; O 2.37 0.24 1.84; O -0.92 -2.55 1.39; O 1.46 2.95 0.28; Ga -1.54 -2.34 -1.94", "its_own_atoms'_wavenumbers_cm⁻¹": [493, 334, 170], "trapped_electrons'_Kohn–Sham_level_from_the_conduction_edge_eV": {"r²SCAN": -0.73, "HSE06": -1.39, "DD-PBE0": -2.42, "HISS": -1.98, "HSE06, relaxed": -1.49}, "formation_energy_eV": {"r²SCAN": 0.4, "HSE06": 0.24, "DD-PBE0": -0.2, "HISS": 0.11, "HSE06, relaxed": 0.21}, "of_which_the_images'_correction_in_r²SCAN_eV": 0.09, "to_add_for_a_free_energy_eV": {"against": "1 bar of F₂ and 0.2 bar of O₂", "100 °C": -0.07}}], "between_the_charges'_forms_in_r²SCAN_Å": {"+1 and −1": 0.1}, "levels_from_the_conduction_edge_eV": {"(+1/−1)": {"r²SCAN": 0.3, "HSE06": 0.09, "DD-PBE0": -0.37, "HISS": -0.18, "HSE06, relaxed": 0.06}}, "stablest_of_these_charges_at_the_conduction_edge,_before_any_hop": {"r²SCAN": "+1", "HSE06": "+1", "DD-PBE0": "−1", "HISS": "−1", "HSE06, relaxed": "+1"}, "those_methods_agree_on_it": false, "formation_energy_of_this_site's_bare_vacancy,_before_any_settling_elsewhere,_by_charge_eV": {"+2": {"r²SCAN": 5.27, "HSE06": 5.61, "DD-PBE0": 6.72, "HISS": 6.88, "HSE06, relaxed": 5.66}, "0": {"r²SCAN": 3.8, "HSE06": 3.66, "DD-PBE0": 3.76, "HISS": 4.06, "HSE06, relaxed": 3.66}}, "energy_of_filling_it_from_½F₂,_with_electrons_at_the_conduction_edge_eV": {"from charge 0 to +1": {"r²SCAN": -4.01, "HSE06": -3.61, "DD-PBE0": -3.22, "HISS": -3.59, "HSE06, relaxed": -3.58}, "from charge +2 to +1": {"r²SCAN": -5.48, "HSE06": -5.55, "DD-PBE0": -6.18, "HISS": -6.41, "HSE06, relaxed": -5.58}}, "if_it_parts_into_that_vacancy_and_a_distant_ion": {"added_ions_compared_in_this_cell": 2, "formation_energy_of_the_lowest_at_−1_eV": {"r²SCAN": -3.79, "HSE06": -3.75, "DD-PBE0": -4.31, "HISS": -4.35, "HSE06, relaxed": -3.77}, "its_sum_with_the_neutral_vacancy's_eV": {"r²SCAN": 0.01, "HSE06": -0.09, "DD-PBE0": -0.54, "HISS": -0.29, "HSE06, relaxed": -0.11}, "that_sum_over_the_searched_form_at_−1_eV": {"r²SCAN": -0.39, "HSE06": -0.33, "DD-PBE0": -0.34, "HISS": -0.41, "HSE06, relaxed": -0.32}, "level_(+1/−1)_with_that_sum,_from_the_conduction_edge_eV": {"r²SCAN": 0.11, "HSE06": -0.07, "DD-PBE0": -0.54, "HISS": -0.38, "HSE06, relaxed": -0.1}}, "notes": ["In r²SCAN, HSE06 and relaxed HSE06 it's a shallow donor here, unless the ion can leave its site behind, and this form at −1 is at most metastable."], "note_on_the_runs": "A run of rough relaxations has up to four, with the time of all and the steps of the longest.", "run_times": ["rough r²SCAN relaxations of a search, in our DFT code, 26 runs (180 atoms): 88 to 1,585 s each on 4 vCPUs (AMD EPYC, Intel Xeon).", "relaxations with a learned potential, and not DFT (180 atoms): 11 s on one shared H100.", "r²SCAN relaxation and single point, in our DFT code, 3 runs (180 atoms): 317 to 578 s each on 8 vCPUs (AMD EPYC, Intel Xeon).", "single points in HSE06, DD-PBE0, HISS, with the search for lower states, in our DFT code, 3 runs (180 atoms): 40 to 66 s each on one H100.", "HSE06 relaxation and single point, in our DFT code, 3 runs (180 atoms): 23 to 26 s each on one H100.", "r²SCAN force constants by finite differences, in our DFT code, 3 runs (180 atoms): 221 to 449 s each on 8 vCPUs (AMD EPYC, Intel Xeon).", "the molecule F₂ in each method, with its modes, in our DFT code (2 atoms): 280 s on 8 vCPUs (Intel Xeon).", "the molecule O₂ in each method, in our DFT code (2 atoms): 52 s on one H200.", "single points in r²SCAN, HSE06, DD-PBE0, HISS, with the search for lower states, in our DFT code (180 atoms): 142 s on one H100.", "single points in HSE06, with the search for lower states, in our DFT code (180 atoms): 39 s on one H100."]}